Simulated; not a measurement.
{"formula": "HoH3", "space_group": "P-3c1", "property": "shifts of the vibrations at Γ with pressure", "method": {"name": "harmonic modes at Γ, from force constants by perturbation theory in r²SCAN, in cells with 2% less and more volume, with the shape and atoms relaxed", "program": "Our DFT code, with our own scripts for the modes and their slopes", "known_error": "In our only test on a metal, Sb, the slope was nearly twice the measured one, while in 14 insulators without moments, half of 62 measured slopes, all under 10 cm⁻¹ per GPa, were met within 0.4."}, "notes": ["A Grüneisen parameter is −d ln ν/d ln V, and a slope is that times the frequency over the bulk modulus, both at zero pressure and 0 K.", "A line whose frequency is imaginary or zero is given no shift.", "In our tests, two codes' Grüneisen parameters differed by up to 0.15 for lines above 170 cm⁻¹, and mostly by up to 0.4 for those from 90 to 150, and none under 90 was compared. For a line near 90 cm⁻¹ that pressure softens fast, they were −5.9 and −4.4.", "A negative frequency is an imaginary one.", "The k-points can move a metal's low modes far: in our tests a denser mesh raised one by half in one metal, and made a large imaginary one real in another.", "Our tests of these vibrations against measurement had no crystal with a partly filled 4f shell in the core.", "The remaining notes are on the crystal's structure and ground state.", "Ho is calculated as trivalent, with its 4f electrons held in the core, so their moment and levels are left out. Its PAW file is pslibrary's, regenerated with an added f projector that was set by agreement with VASP."], "caution": "Some of these results are doubtful; see the notes after them.", "structure": {"cell": {"a": 6.264, "c": 6.54}, "sites": [["Ho", "6f", 0.3373, 0, 0.25], ["H", "2a", 0, 0, 0.25], ["H", "4d", "1/3", "2/3", 0.1877], ["H", "12g", 0.0317, 0.3526, 0.9092]], "relaxed_in": "r²SCAN", "starting_structure": "a measured one, of the deuterated compound, from the Crystallography Open Database"}, "values": {"highest_mode_slope_cm-1_per_GPa": null, "highest_mode_gruneisen_parameter": null, "least_gruneisen_parameter_of_modes_from_50_cm-1": null, "modes": [{"frequency_cm-1": -294, "symmetry": "A1u", "allowed_in": "neither Raman nor infrared", "gruneisen_parameter": null, "slope_cm-1_per_GPa": null, "kinetic_energy_and_motion": "H 82%, Ho 18%"}, {"frequency_cm-1": -155, "symmetry": "A2u", "allowed_in": "infrared", "gruneisen_parameter": null, "slope_cm-1_per_GPa": null, "kinetic_energy_and_motion": "H 69%, Ho 31%"}, {"frequency_cm-1": 75, "symmetry": "A2g", "allowed_in": "neither Raman nor infrared", "gruneisen_parameter": null, "slope_cm-1_per_GPa": null, "kinetic_energy_and_motion": "Ho 83%, H 17%"}, {"frequency_cm-1": 77, "symmetry": "Eg", "allowed_in": "Raman", "gruneisen_parameter": null, "slope_cm-1_per_GPa": null, "kinetic_energy_and_motion": "Ho 99%"}, {"frequency_cm-1": 116, "symmetry": "Eu", "allowed_in": "infrared", "gruneisen_parameter": null, "slope_cm-1_per_GPa": null, "kinetic_energy_and_motion": "Ho 100%"}, {"frequency_cm-1": 118, "symmetry": "Eg", "allowed_in": "Raman", "gruneisen_parameter": null, "slope_cm-1_per_GPa": null, "kinetic_energy_and_motion": "Ho 100%"}, {"frequency_cm-1": 142, "symmetry": "A1g", "allowed_in": "Raman", "gruneisen_parameter": null, "slope_cm-1_per_GPa": null, "kinetic_energy_and_motion": "Ho 99%"}, {"frequency_cm-1": 143, "symmetry": "A2g", "allowed_in": "neither Raman nor infrared", "gruneisen_parameter": null, "slope_cm-1_per_GPa": null, "kinetic_energy_and_motion": "Ho 99%"}, {"frequency_cm-1": 144, "symmetry": "Eu", "allowed_in": "infrared", "gruneisen_parameter": null, "slope_cm-1_per_GPa": null, "kinetic_energy_and_motion": "Ho 99%"}, {"frequency_cm-1": 149, "symmetry": "Eg", "allowed_in": "Raman", "gruneisen_parameter": null, "slope_cm-1_per_GPa": null, "kinetic_energy_and_motion": "Ho 100%"}, {"frequency_cm-1": 206, "symmetry": "A2u", "allowed_in": "infrared", "gruneisen_parameter": null, "slope_cm-1_per_GPa": null, "kinetic_energy_and_motion": "Ho 68%, H 32%"}, {"frequency_cm-1": 207, "symmetry": "A1u", "allowed_in": "neither Raman nor infrared", "gruneisen_parameter": null, "slope_cm-1_per_GPa": null, "kinetic_energy_and_motion": "Ho 82%, H 18%"}, {"frequency_cm-1": 299, "symmetry": "A2g", "allowed_in": "neither Raman nor infrared", "gruneisen_parameter": null, "slope_cm-1_per_GPa": null, "kinetic_energy_and_motion": "H 83%, Ho 17%"}, {"frequency_cm-1": 590, "symmetry": "A1g", "allowed_in": "Raman", "gruneisen_parameter": null, "slope_cm-1_per_GPa": null, "kinetic_energy_and_motion": "H 99%"}, {"frequency_cm-1": 609, "symmetry": "A2u", "allowed_in": "infrared", "gruneisen_parameter": null, "slope_cm-1_per_GPa": null, "kinetic_energy_and_motion": "H 99%"}, {"frequency_cm-1": 619, "symmetry": "A2g", "allowed_in": "neither Raman nor infrared", "gruneisen_parameter": null, "slope_cm-1_per_GPa": null, "kinetic_energy_and_motion": "H 99%"}, {"frequency_cm-1": 630, "symmetry": "Eu", "allowed_in": "infrared", "gruneisen_parameter": null, "slope_cm-1_per_GPa": null, "kinetic_energy_and_motion": "H 99%; stretches Ho–H"}, {"frequency_cm-1": 645, "symmetry": "A1u", "allowed_in": "neither Raman nor infrared", "gruneisen_parameter": null, "slope_cm-1_per_GPa": null, "kinetic_energy_and_motion": "H 100%"}, {"frequency_cm-1": 705, "symmetry": "Eu", "allowed_in": "infrared", "gruneisen_parameter": null, "slope_cm-1_per_GPa": null, "kinetic_energy_and_motion": "H 99%"}, {"frequency_cm-1": 724, "symmetry": "Eg", "allowed_in": "Raman", "gruneisen_parameter": null, "slope_cm-1_per_GPa": null, "kinetic_energy_and_motion": "H 100%; stretches Ho–H"}, {"frequency_cm-1": 742, "symmetry": "A2g", "allowed_in": "neither Raman nor infrared", "gruneisen_parameter": null, "slope_cm-1_per_GPa": null, "kinetic_energy_and_motion": "H 100%"}, {"frequency_cm-1": 783, "symmetry": "Eg", "allowed_in": "Raman", "gruneisen_parameter": null, "slope_cm-1_per_GPa": null, "kinetic_energy_and_motion": "H 100%"}, {"frequency_cm-1": 806, "symmetry": "A1g", "allowed_in": "Raman", "gruneisen_parameter": null, "slope_cm-1_per_GPa": null, "kinetic_energy_and_motion": "H 100%"}, {"frequency_cm-1": 818, "symmetry": "A2u", "allowed_in": "infrared", "gruneisen_parameter": null, "slope_cm-1_per_GPa": null, "kinetic_energy_and_motion": "H 100%"}, {"frequency_cm-1": 898, "symmetry": "A2u", "allowed_in": "infrared", "gruneisen_parameter": null, "slope_cm-1_per_GPa": null, "kinetic_energy_and_motion": "H 99%; stretches Ho–H"}, {"frequency_cm-1": 907, "symmetry": "Eu", "allowed_in": "infrared", "gruneisen_parameter": null, "slope_cm-1_per_GPa": null, "kinetic_energy_and_motion": "H 100%; stretches Ho–H"}, {"frequency_cm-1": 917, "symmetry": "Eg", "allowed_in": "Raman", "gruneisen_parameter": null, "slope_cm-1_per_GPa": null, "kinetic_energy_and_motion": "H 100%; stretches Ho–H"}, {"frequency_cm-1": 954, "symmetry": "Eu", "allowed_in": "infrared", "gruneisen_parameter": null, "slope_cm-1_per_GPa": null, "kinetic_energy_and_motion": "H 100%; stretches Ho–H"}, {"frequency_cm-1": 1022, "symmetry": "Eg", "allowed_in": "Raman", "gruneisen_parameter": null, "slope_cm-1_per_GPa": null, "kinetic_energy_and_motion": "H 100%; stretches Ho–H"}, {"frequency_cm-1": 1041, "symmetry": "A1g", "allowed_in": "Raman", "gruneisen_parameter": null, "slope_cm-1_per_GPa": null, "kinetic_energy_and_motion": "H 100%; stretches Ho–H"}, {"frequency_cm-1": 1052, "symmetry": "A1u", "allowed_in": "neither Raman nor infrared", "gruneisen_parameter": null, "slope_cm-1_per_GPa": null, "kinetic_energy_and_motion": "H 100%"}, {"frequency_cm-1": 1057, "symmetry": "Eu", "allowed_in": "infrared", "gruneisen_parameter": null, "slope_cm-1_per_GPa": null, "kinetic_energy_and_motion": "H 100%; stretches Ho–H"}, {"frequency_cm-1": 1063, "symmetry": "A2u", "allowed_in": "infrared", "gruneisen_parameter": null, "slope_cm-1_per_GPa": null, "kinetic_energy_and_motion": "H 100%; stretches Ho–H"}, {"frequency_cm-1": 1067, "symmetry": "A2g", "allowed_in": "neither Raman nor infrared", "gruneisen_parameter": null, "slope_cm-1_per_GPa": null, "kinetic_energy_and_motion": "H 100%"}, {"frequency_cm-1": 1103, "symmetry": "Eg", "allowed_in": "Raman", "gruneisen_parameter": null, "slope_cm-1_per_GPa": null, "kinetic_energy_and_motion": "H 100%; stretches Ho–H"}, {"frequency_cm-1": 1135, "symmetry": "A2g", "allowed_in": "neither Raman nor infrared", "gruneisen_parameter": null, "slope_cm-1_per_GPa": null, "kinetic_energy_and_motion": "H 100%; stretches Ho–H"}, {"frequency_cm-1": 1278, "symmetry": "Eu", "allowed_in": "infrared", "gruneisen_parameter": null, "slope_cm-1_per_GPa": null, "kinetic_energy_and_motion": "H 100%; stretches Ho–H"}, {"frequency_cm-1": 1282, "symmetry": "Eg", "allowed_in": "Raman", "gruneisen_parameter": null, "slope_cm-1_per_GPa": null, "kinetic_energy_and_motion": "H 100%; stretches Ho–H"}, {"frequency_cm-1": 1325, "symmetry": "A1g", "allowed_in": "Raman", "gruneisen_parameter": null, "slope_cm-1_per_GPa": null, "kinetic_energy_and_motion": "H 100%; stretches Ho–H"}, {"frequency_cm-1": 1326, "symmetry": "A1u", "allowed_in": "neither Raman nor infrared", "gruneisen_parameter": null, "slope_cm-1_per_GPa": null, "kinetic_energy_and_motion": "H 100%; stretches Ho–H"}, {"frequency_cm-1": 1331, "symmetry": "Eu", "allowed_in": "infrared", "gruneisen_parameter": null, "slope_cm-1_per_GPa": null, "kinetic_energy_and_motion": "H 100%; stretches Ho–H"}, {"frequency_cm-1": 1341, "symmetry": "Eg", "allowed_in": "Raman", "gruneisen_parameter": null, "slope_cm-1_per_GPa": null, "kinetic_energy_and_motion": "H 100%; stretches Ho–H"}, {"frequency_cm-1": 1354, "symmetry": "Eu", "allowed_in": "infrared", "gruneisen_parameter": null, "slope_cm-1_per_GPa": null, "kinetic_energy_and_motion": "H 100%; stretches Ho–H"}, {"frequency_cm-1": 1361, "symmetry": "Eg", "allowed_in": "Raman", "gruneisen_parameter": null, "slope_cm-1_per_GPa": null, "kinetic_energy_and_motion": "H 100%; stretches Ho–H"}, {"frequency_cm-1": 1411, "symmetry": "Eg", "allowed_in": "Raman", "gruneisen_parameter": null, "slope_cm-1_per_GPa": null, "kinetic_energy_and_motion": "H 100%; stretches Ho–H"}, {"frequency_cm-1": 1414, "symmetry": "Eu", "allowed_in": "infrared", "gruneisen_parameter": null, "slope_cm-1_per_GPa": null, "kinetic_energy_and_motion": "H 100%; stretches Ho–H"}], "bulk_modulus_GPa": 87, "percent_change_of_axes_for_1_percent_of_volume": {"a": 0.3, "c": 0.4}}, "measured": ["Measured: bulk modulus 87 GPa (compression in silicone oil).", "Measured: bulk modulus 87 GPa (hexagonal (hcp metal sublattice), pressure derivative fixed at 4, equation of state fit)."], "ground_state": {"method": "r²SCAN", "program": "our DFT code", "energy_above_hull_meV_per_atom": 0, "magnetic_order_without_4f_moments": "none"}, "notes_on_the_results": {"notes": ["In frozen waves, with the same functional and other k-points, the mode nearest to the one at 294i cm⁻¹ lies at 255i, so that frequency is doubtful.", "If it's really a metal, free electrons largely hide the infrared lines.", "An imaginary frequency means that in r²SCAN the crystal would distort along that vibration. Moving the atoms along the vibration at 294i cm⁻¹ would lower the space group to P321.", "No shift counts as a value, since the structure is unstable as calculated.", "Its harmonic spectrum, by frozen waves, has a mode of 255i cm⁻¹ at Γ, so the crystal may distort at 0 K, and all of this is for the undistorted structure.", "The remaining notes are on the crystal's structure and ground state.", "The ground state's bands, in r²SCAN, touch or overlap only slightly, and that functional can close a real gap."]}, "run_times": {"this_property": ["Our DFT code, r²SCAN relaxation in a fixed cell, 5 runs (24 atoms, 486 k-points): from 13 s (1 step) to 28 s (3 steps) on 16 vCPUs (Intel Xeon), summing to 1.8 min.", "Our DFT code, r²SCAN DFPT Γ-point phonons with their ground state, 3 runs (24 atoms, 486 k-points): 6.5 to 18 min each on 16 vCPUs, summing to 35 min.", "Together these used 9.8 vCPU-hours."]}}